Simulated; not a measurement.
{"formula": "Mo2RhPt", "space_group": "Pmm2", "property": "phonon-limited electrical resistivity", "method": {"name": "Harmonic phonons and their coupling to the electrons by linear response in r²SCAN, without spin–orbit coupling, and then the Boltzmann equation, whose result our own script scales to the converged plasma energy", "program": "dft", "known_error": "In our tests it gave 0.35 to 1.6 times the measured resistivities of 37 compounds, and typically 0.85 times."}, "notes": ["Its metals are perfectly ordered here, and a real alloy of them may not be. The resistivity is the ordered model's. Scattering by disorder is left out, and can far outweigh the phonons', so the disordered alloy's may be many times higher.", "The mesh of phonons stands for a supercell 13 Å wide. The electrons' smearing of 0.4 eV, with which the phonons were calculated, can hide a weak charge-density wave. For the sums over the Fermi surface, the phonons and their coupling were interpolated onto a much denser mesh.", "The resistivity that is given without an axis is the inverse of the conductivity's mean over directions, the mean free path is a mean too, and the plasma energy a root mean square.", "Spin–orbit coupling is left out, which may matter with Pt.", "In our tests on 20 superconductors, λ in r²SCAN was typically 1.5 times the value inferred from experiment."], "caution": "Some of these results are doubtful; see the notes after them.", "values": {"resistivity_300K_microohm_cm": 12, "resistivity_by_axis_300K_microohm_cm": {"a": 10, "b": 11, "c": 14}, "resistivity_rise_300K_percent_per_K": 0.37, "resistivity_77K_microohm_cm": 1.4, "resistivity_of_8nm_wire_along_best_of_three_axes_300K_microohm_cm": 15, "current_weighted_mean_free_path_300K_nm": 8.6, "drude_lifetime_300K_fs": 12, "electronic_thermal_conductivity_by_wiedemann_franz_300K_W_per_m_K": 63, "plasma_energy_eV": 6.0, "plasma_energy_by_axis_eV": {"a": 7.0, "b": 6.0, "c": 4.8}, "root_mean_square_fermi_speed_1e6_m_per_s": 0.62, "states_of_both_spins_at_fermi_level_per_eV_per_atom": 0.53, "electron_phonon_coupling_lambda": 0.37, "transport_electron_phonon_coupling": 0.39, "phonon_energy_below_which_half_of_the_transport_coupling_lies_meV": 22, "phonon_energy_below_which_half_of_the_resistivity_at_77K_lies_meV": 20}, "structure": {"cell": {"a": 2.73, "b": 4.437, "c": 4.882}, "sites": [["Mo", "1a", 0, 0, 0], ["Mo", "1b", 0, 0.5, 0.3326], ["Rh", "1c", 0.5, 0, 0.4944], ["Pt", "1d", 0.5, 0.5, 0.8314]], "relaxed_in": "r²SCAN", "starting_structure": "a calculated one from the Open Quantum Materials Database"}, "ground_state": {"method": "r²SCAN", "program": "dft", "energy_above_hull_meV_per_atom": 0, "magnetic_order": "none"}, "notes_on_the_results": {"notes": ["In μΩ cm, the resistivity is 1207 times the transport coupling, λ_tr, over the square of the plasma energy in eV, times 0.94 for how fully 300 K excites the phonons, and times 0.93 for the rest: the current favours the states that scatter least, and the bands change within kT of the Fermi level. The rise with temperature and the value at 77 K are by Ziman's formula, which at 77 K lay 10 to 80% above the full Boltzmann equation in our tests.", "The wire is a square one along a, the best of three directions at right angles, whose walls scatter every electron diffusely. Wires in other directions may differ: in our two tests on cubic metals, they gave up to 7% more in NiAl, and about twice as much in ReO₃.", "The mean free path isn't scaled to the converged plasma energy, and its convergence with the mesh for the Fermi surface wasn't checked. With an eighth of the points on the mesh for the Fermi surface, the resistivity comes out within 1%, and the wire's differs by under 1%. The full mesh's density of states is within 3% of the converged one. The phonons' own mesh wasn't refined. The phonons were calculated directly at none of the wavevectors that would double the primitive cell, so an instability there could be missed."]}, "run_times": {"this_property": ["r²SCAN single point (4 atoms, 160 k-points): 8 s on 4 vCPUs (Intel Xeon).", "r²SCAN relaxation (4 atoms, 600 k-points, 4 steps): 10 s on 4 vCPUs (Intel Xeon).", "r²SCAN relaxation (4 atoms, 3,520 k-points, 4 steps): 16 s on 16 vCPUs (Intel Xeon).", "r²SCAN DFPT electron–phonon coupling with its ground state, Boltzmann resistivity and Eliashberg equations (4 atoms, 360 k-points, 45-point q-mesh, 9,720-point fine k- and q-mesh): 7.2 min on 60 vCPUs (Intel Xeon).", "Together these used 7.3 vCPU-hours."]}}